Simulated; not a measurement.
{"formula": "PtHg2", "space_group": "P4/mmm", "property": "sound speeds, the Debye temperature, and rough estimates of the thermal conductivity", "method": {"name": "Christoffel's equation for sound, starting from the crystal as relaxed in rVV10", "program": "VASP 6.6.1", "run_in": "rVV10", "by_quantity": ["Debye temperature, longitudinal speed of sound, transverse speed of sound: rVV10, from the elastic constants"], "in_general": "The elastic constants, from strained cells in the ground state's own method, give the speeds and the Debye temperature. Cahill's model gives the conductivity of a glass, and Slack's formula a rough one for the crystal, with no scattering calculated and the anharmonicity guessed from Poisson's ratio. In our test on 51 measured crystals, with r²SCAN's elastic constants, Slack's was typically off by a factor of 2.6, either way. The ground state's own program gives the stresses. Our own scripts fit the elastic constants to them, and apply the published formulas."}, "structure": {"cell": {"a": 4.853, "c": 3.023}, "sites": [["Pt", "1a", 0, 0, 0], ["Hg", "2e", 0, 0.5, 0.5]], "relaxed_in": "rVV10", "starting_structure": "a measured one from the Crystallography Open Database"}, "values": {"longitudinal_sound_speed_of_a_polycrystal_in_km/s": 2.85, "shear_sound_speed_of_a_polycrystal_in_km/s": 1.28, "Debye_mean_of_the_sound_speeds_in_km/s": 1.4, "highest_sound_speed_in_any_direction_in_km/s": 3.48, "lowest_sound_speed_in_any_direction_in_km/s": 0.72, "acoustic_impedance_of_a_polycrystal_in_MRayl": 39.6, "Debye_temperature_from_the_elastic_constants_in_K": 145, "least_lattice_thermal_conductivity_at_300_K_by_Cahill's_model_in_W/(m_K)": 0.35, "lattice_thermal_conductivity_at_300_K_by_Slack's_formula_in_W/(m_K)": null}, "notes_on_the_results": {"notes": ["Sound, from the elastic constants by VASP's rVV10: in a polycrystal 2.85 km/s lengthwise and 1.28 in shear, from a bulk modulus of 82.5 GPa, a shear modulus of 22.6 GPa and a density of 13.91 g/cm³. Its acoustic impedance is 39.6 MRayl.", "The three waves' speeds in km/s are 3.01, 1.28 and 0.72 along a; 3.48, 1.28 and 1.28 along c. Over all directions they range from 0.72 to 3.48.", "Debye temperature: 145 K, from a mean speed of 1.40 km/s, which is over the single crystal's directions and weights the slowest waves most.", "Cahill's model gives 0.35 W/(m K) at 300 K for the conductivity that its lattice would have as a glass, which is roughly the least that it could have.", "In rVV10 it is a metal, whose electrons carry and scatter heat, so Slack's estimate is left out."]}, "run_times": {"this_calculation": ["The learned potential PET-OMat, finite-difference Hessian to precondition DFT's relaxation, 4 runs (3 atoms): 1 s each on 4 vCPUs (Intel Xeon), summing to 4 s.", "VASP, rVV10 relaxation in a fixed cell for the elastic constants, 4 runs (3 atoms, 5,400 k-points, 1 step): 3.2 to 9.7 min each on 16 vCPUs, summing to 26 min.", "Together these used 6.8 vCPU-hours."]}}